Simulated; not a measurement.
{"series": "CH3C(O)CC(CH3)O* → CH3CCC(CH3)O* + O*, on the clean faces of conductors", "what_changes": "the face", "about": "These values are gathered from the members' own records, and the series may have further members that aren't given here. A pair of members is compared in the methods that have both. The methods disagree on it if two put it in opposite orders, each by more than any stated margin, and it's otherwise too close to tell if one is within that margin. Signs are counted likewise. A percentage is null where the mean size is within the margin. Agreement between methods doesn't show that they're right.", "quantities": [{"quantity": "the reaction's energy, in eV", "methods_and_checks": ["Plane-wave PAW DFT. rev-vdW-DF2 made the structures and vibrations, from starts that learned potentials proposed, and r²SCAN+rVV10, optB88-vdW and RPBE are single points on those structures. optB88-vdW is close kin to rev-vdW-DF2, so their agreement shows little, and RPBE has no dispersion, so it binds large fragments too weakly. A star marks what is adsorbed. Each fragment is alone in its cell on a clean face, where a film that grows is crowded and rough. Energies are electronic, with no zero-point energy unless they say so. Against 9 binding energies of H, O and small molecules on Ru, Rh and Ir, derived from measurements, the mean absolute error was 0.33 eV (29% of the mean size) in rev-vdW-DF2, 0.49 (43%) in r²SCAN+rVV10, 0.33 (29%) in optB88-vdW and 0.29 (25%) in RPBE. In rev-vdW-DF2, all of them were too strong. RPBE's error is mostly that of NH₃ and two alkanes, which it binds too weakly or not at all. In rev-vdW-DF2, 7 differences between them of over 0.2 eV (0.61 on average) were 25% off, and 100% had the right sign. So rev-vdW-DF2 missed our pass mark (0.2 eV and 25%, with differences under 50% off and 85% right in sign). Trends between faces are barely tested. No measured case had a halogen, a precursor or a large ligand, or was on Mo or a compound."], "members": [{"member": "CoSi₂(110)", "note": "CH3C(O)CC(CH3)O* moves distant atoms of the slab by up to 0.45 Å, so its energy may include a change of the face itself.", "rev-vdW-DF2": -0.99, "r²SCAN+rVV10": -1.04, "optB88-vdW": -1.01, "RPBE": -1.11}, {"member": "CsCl-type RuSi(110)", "rev-vdW-DF2": -0.03, "r²SCAN+rVV10": -0.16, "optB88-vdW": 0.05, "RPBE": 0.46}, {"member": "Mo(110)", "rev-vdW-DF2": -1.7, "r²SCAN+rVV10": -1.89, "optB88-vdW": -1.67, "RPBE": -1.64}, {"member": "NiAl(110)", "rev-vdW-DF2": -0.26, "r²SCAN+rVV10": -0.39, "optB88-vdW": -0.27, "RPBE": 0.07}, {"member": "RhAl(110)", "rev-vdW-DF2": -0.23, "r²SCAN+rVV10": -0.25, "optB88-vdW": -0.29, "RPBE": -0.08}, {"member": "RuAl(100)", "rev-vdW-DF2": 0.4, "r²SCAN+rVV10": 0.63, "optB88-vdW": 0.28, "RPBE": 0.49}], "agreement": {"margin": 0.05, "all methods but RPBE": {"on_each_member's_sign": {"agree": 5, "disagree": 0, "too_close_to_tell": 1}, "on_each_pair's_order": {"agree": 14, "disagree": 0, "too_close_to_tell": 1}}, "all methods": {"on_each_member's_sign": {"agree": 4, "disagree": 2}, "on_each_pair's_order": {"agree": 13, "disagree": 1, "too_close_to_tell": 1}}, "r²SCAN+rVV10 against rev-vdW-DF2": {"on_each_member's_sign": {"agree": 5, "disagree": 0, "too_close_to_tell": 1}, "on_each_pair's_order": {"agree": 14, "disagree": 0, "too_close_to_tell": 1}, "mean_difference": -0.0483, "mean_absolute_difference_as_percent_of_the_mean_size": 20.8, "mean_absolute_difference_in_changes_between_members_as_percent_of_their_mean_size": 18.7}, "optB88-vdW against rev-vdW-DF2": {"on_each_member's_sign": {"agree": 5, "disagree": 0, "too_close_to_tell": 1}, "on_each_pair's_order": {"agree": 14, "disagree": 0, "too_close_to_tell": 1}, "mean_difference": -0.0167, "mean_absolute_difference_as_percent_of_the_mean_size": 8.9, "mean_absolute_difference_in_changes_between_members_as_percent_of_their_mean_size": 9.5}, "RPBE against rev-vdW-DF2": {"on_each_member's_sign": {"agree": 4, "disagree": 1, "too_close_to_tell": 1}, "on_each_pair's_order": {"agree": 13, "disagree": 0, "too_close_to_tell": 2}, "mean_difference": 0.167, "mean_absolute_difference_as_percent_of_the_mean_size": 34.3, "mean_absolute_difference_in_changes_between_members_as_percent_of_their_mean_size": 29.2}}}, {"quantity": "the barrier, as the rise from the reactants to the highest of them, the top and the products, in eV", "methods_and_checks": ["Plane-wave PAW DFT. rev-vdW-DF2 made the structures and vibrations, from starts that learned potentials proposed, and r²SCAN+rVV10, optB88-vdW and RPBE are single points on those structures. optB88-vdW is close kin to rev-vdW-DF2, so their agreement shows little, and RPBE has no dispersion, so it binds large fragments too weakly. A star marks what is adsorbed. Each fragment is alone in its cell on a clean face, where a film that grows is crowded and rough. Energies are electronic, with no zero-point energy unless they say so. Against 15 barriers of small molecules on Ru, Rh, Ir and NiAl, derived from measurements (three are those of functionals that match molecular beams, one of them RPBE), the mean absolute error was 0.41 eV (46% of the mean size) in rev-vdW-DF2, 0.50 (55%) in r²SCAN+rVV10, 0.35 (39%) in optB88-vdW and 0.16 (18%) in RPBE. On average rev-vdW-DF2 put the 7 from the gas 0.56 eV (77%) too low, the 5 splittings on the surface 0.29 eV (31%) too low and the 3 recombinations 0.28 eV (22%) too high. In rev-vdW-DF2, 29 differences between them of over 0.2 eV (0.87 on average) were 58% off, and 86% had the right sign. So rev-vdW-DF2 missed our pass mark (0.2 eV and 25%, with differences under 50% off and 85% right in sign). RPBE met it. Trends between faces are barely tested. No measured case had a halogen, a precursor or a large ligand, or was on Mo or a silicide."], "members": [{"member": "CoSi₂(110)", "note": "CH3C(O)CC(CH3)O* moves distant atoms of the slab by up to 0.45 Å, so its energy may include a change of the face itself.", "rev-vdW-DF2": 0.58, "r²SCAN+rVV10": 0.54, "optB88-vdW": 0.68, "RPBE": 0.47}, {"member": "CsCl-type RuSi(110)", "rev-vdW-DF2": 1.03, "r²SCAN+rVV10": 0.92, "optB88-vdW": 1.18, "RPBE": 1.62}, {"member": "Mo(110)", "rev-vdW-DF2": 0.3, "r²SCAN+rVV10": 0.22, "optB88-vdW": 0.32, "RPBE": 0.47}, {"member": "NiAl(110)", "rev-vdW-DF2": 0.65, "r²SCAN+rVV10": 0.66, "optB88-vdW": 0.68, "RPBE": 0.99}, {"member": "RhAl(110)", "rev-vdW-DF2": 0.72, "r²SCAN+rVV10": 0.76, "optB88-vdW": 0.68, "RPBE": 1.01}, {"member": "RuAl(100)", "rev-vdW-DF2": 1.08, "r²SCAN+rVV10": 1.21, "optB88-vdW": 1.02, "RPBE": 1.41}], "agreement": {"margin": 0.05, "all methods but RPBE": {"on_each_member's_sign": {"agree": 6, "disagree": 0}, "on_each_pair's_order": {"agree": 11, "disagree": 1, "too_close_to_tell": 3}}, "all methods": {"on_each_member's_sign": {"agree": 6, "disagree": 0}, "on_each_pair's_order": {"agree": 10, "disagree": 1, "too_close_to_tell": 4}}, "r²SCAN+rVV10 against rev-vdW-DF2": {"on_each_member's_sign": {"agree": 6, "disagree": 0}, "on_each_pair's_order": {"agree": 14, "disagree": 0, "too_close_to_tell": 1}, "mean_difference": -0.00833, "mean_absolute_difference_as_percent_of_the_mean_size": 9.4, "mean_absolute_difference_in_changes_between_members_as_percent_of_their_mean_size": 30.3}, "optB88-vdW against rev-vdW-DF2": {"on_each_member's_sign": {"agree": 6, "disagree": 0}, "on_each_pair's_order": {"agree": 11, "disagree": 0, "too_close_to_tell": 4}, "mean_difference": 0.0333, "mean_absolute_difference_as_percent_of_the_mean_size": 9.2, "mean_absolute_difference_in_changes_between_members_as_percent_of_their_mean_size": 27.8}, "RPBE against rev-vdW-DF2": {"on_each_member's_sign": {"agree": 6, "disagree": 0}, "on_each_pair's_order": {"agree": 12, "disagree": 0, "too_close_to_tell": 3}, "mean_difference": 0.268, "mean_absolute_difference_as_percent_of_the_mean_size": 42.0, "mean_absolute_difference_in_changes_between_members_as_percent_of_their_mean_size": 76.1}}}]}